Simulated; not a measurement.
{"formula": "MoS2", "space_group": "P6_3/mmc", "property": "orbital make-up of the electronic states", "method": {"name": "r²SCAN+rVV10, with Löwdin's projections of the states", "program": "our DFT code", "known_error": "In our tests on 61 crystals, our DFT code and VASP agreed within 0.05 eV on a centre and 1 point on a share nine times in ten, but another choice of orbitals often changes a share by 10 to 60% of itself, and typically moves a centre by 0.1 eV, or by 0.3 for an early metal's d and 0.7 for a metal's p."}, "notes": ["Our DFT code projects the states on free atoms' orbitals, made orthogonal by Löwdin's method, and our own script averages over energy, so counts and shares are approximate.", "A shell's centre is the mean energy of the middle 80% of its filled states, over all its element's atoms, and its marks are the means around their 10% and 90% points. Its count includes its share of the bonds, so a formally empty shell has one too.", "Energies are from the valence-band top, and states are counted down to −17 eV. A shell may have gaps between its marks, so its centre is a mean and needn't be a level. Weight in a distant band can pull a mark far out, and the centre too.", "The shares of the highest filled and the lowest empty state are means over any states that are degenerate with them. Those within 0.3 eV can differ, since a flatter band nearby can outweigh that state.", "The rest of the states lies in shells that aren't named, such as most elements' outer s, or in no orbital, as between the atoms. Most metals' empty p shells aren't projected on, so their neighbours' counts and shares take in part of that weight."], "caution": "The crystal's structure or ground state is in some doubt; see the notes after the results.", "values": {"filled_shells": {"Mo 4d": {"electrons_per_atom": 5.1, "centre_eV": -3.69, "lower_mark_eV": null, "upper_mark_eV": -1.2}, "S 3p": {"electrons_per_atom": 4.3, "centre_eV": -3.93, "lower_mark_eV": -6.2, "upper_mark_eV": -1.8}}, "shares_within_0.3_eV_of_the_valence_band_top_percent": {"Mo 4d": 57, "S 3p": 37, "the rest": 6}, "shares_within_0.3_eV_of_the_conduction_band_bottom_percent": {"Mo 4d": 65, "S 3p": 28, "the rest": 7}, "shares_of_the_highest_filled_state_percent": {"Mo 4d": 58, "S 3p": 36, "the rest": 6}, "shares_of_the_lowest_empty_state_percent": {"Mo 4d": 54, "S 3p": 38, "the rest": 8}}, "structure": {"cell": {"a": 3.173, "c": 12.435}, "sites": [["Mo", "2c", "1/3", "2/3", 0.25], ["S", "4f", "1/3", "2/3", 0.6249]], "relaxed_in": "r²SCAN+rVV10", "starting_structure": "a measured one from the Crystallography Open Database"}, "ground_state": {"method": "r²SCAN+rVV10", "program": "our DFT code", "energy_above_hull_meV_per_atom": 0, "magnetic_order": "none"}, "notes_on_the_results": {"notes": ["Part of Mo 4d lies far down, among the s bands, which pull its lower mark down to −8.9 eV, so that isn't given as a value.", "The remaining notes are on the crystal's structure and ground state.", "At its size, the gap in r²SCAN+rVV10 is typically 20 to 40% too narrow, by our tests, and can be under half the real one."]}, "run_times": {"this_property": ["Our DFT code, r²SCAN+rVV10 single point with density of states (6 atoms, 243 k-points, 2,000-point k-mesh for the density of states): 6 s on 16 vCPUs (Intel Xeon)."]}}